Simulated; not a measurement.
{"formula": "BaCuMnSe3", "space_group": "Cmcm", "property": "plasma frequency and Fermi velocity", "method": {"name": "r²SCAN", "program": "The DFT code and BoltzTraP2 26.3.1", "known_error": "In our tests on 28 metals, its plasma frequencies missed the measured ones by 13% in the median and were mostly too high, most of all in the magnets Fe and FeSn, at 1.7 and 2.6 times the measured."}, "notes": ["BoltzTraP2 interpolated the bands from 144 irreducible k-points. The sums over the Fermi surface are at 300 K, without spin–orbit coupling. The plasma frequency is Drude's, unscreened. All electrons are taken to have one mean free path λ, which isn't calculated. Correlations that make electrons heavier are left out.", "These are the figures of the magnetic order that is given, and can change much with that order.", "The remaining notes are on the crystal's structure and ground state.", "Without a U, r²SCAN can turn an insulating sulfide or selenide with moments into a metal, as r²SCAN did GaV₄S₈ in our tests, though most such metals had no gap in HSE06 either.", "r²SCAN can give a metal moments that are too large, or that the real one lacks, and can choose the wrong order."], "values": {"plasma_frequency_eV": 1.64, "rms_fermi_velocity_1e5_m_per_s": 2.22, "resistivity_times_mean_free_path_1e-16_ohm_m2": 43.2, "lowest_plasma_frequency_eV": 1.38, "highest_plasma_frequency_eV": 1.92, "resistivity_times_mean_free_path_along_best_axis_1e-16_ohm_m2": 32.5, "resistivity_times_mean_free_path_along_worst_axis_1e-16_ohm_m2": 55.1, "spin_polarisation_of_current_percent": 92}, "structure": {"cell": {"a": 4.048, "b": 13.784, "c": 10.063}, "sites": [["Ba", "4c", 0, 0.2496, 0.25], ["Cu", "4c", 0, 0.5362, 0.25], ["Mn", "4a", 0, 0, 0], ["Se", "4c", 0, 0.9403, 0.25], ["Se", "8f", 0, 0.3721, 0.546]], "relaxed_in": "r²SCAN", "starting_structure": "a calculated one from the Alexandria database"}, "ground_state": {"method": "r²SCAN", "program": "dft", "energy_above_hull_meV_per_atom": 48, "magnetic_order": "ferromagnetic"}, "notes_on_the_results": {"notes": ["The plasma frequency is 1.92 eV along a, 1.58 along c and 1.38 along b, with a root mean square of 1.64.", "The resistivity times λ is 32.5 × 10⁻¹⁶ Ω m² along a, 48.7 along c and 55.1 along b, with a harmonic mean of 43.2.", "The mean plasma frequency is 1.61 eV for the majority spin and 0.32 eV for the minority spin, which add in squares. In these sums the two spins have 0.47 and 0.02 states per eV and atom, with root-mean-square velocities of 2.23 and 1.97 × 10⁵ m/s. With one relaxation time, the current's spin polarisation is 92%, in favour of the majority spin."]}, "run_times": {"this_property": ["r²SCAN single point with band energies, 3 runs (12 atoms, 320 k-points, spin-polarised): from 31 s (bands at 66 k-points) to 63 s (bands at 320 k-points) on 16 vCPUs (AMD EPYC), summing to 2.3 min.", "BoltzTraP2, band interpolation and Boltzmann transport, 2 runs (12 atoms, 12 bands): 4 s (66 irreducible k-points) and 5 s (144 irreducible k-points) on 4 vCPUs (AMD EPYC).", "Together these used 38 vCPU-minutes."]}}